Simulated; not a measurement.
{"formula": "Ag8CuF6", "space_group": "P-1", "property": "Bader charges", "method": {"name": "r²SCAN, with Bader's analysis of the density", "program": "our DFT code", "known_error": "In our tests on over 100 crystals, our DFT code's and VASP's mean charges of an element differed by 0.01 e in the median, and by about 0.3 e at most, in perchlorates, where our DFT code's match a calculation with all the electrons."}, "notes": ["Sites are numbered by element in the order of the structure's list, and are given only where an element's atoms differ by 0.05 e or more.", "A Bader charge is not an oxidation state: in a salt it's usually smaller, and in an alloy it also counts how the atoms share the space.", "Our own script averages the atoms' charges, and gives any maximum of the density on a bond between two like atoms of a non-metal or metalloid to those atoms.", "Electrons between the atoms, as in an electride, count as an atom's unless the density has a maximum there.", "The remaining notes are on the crystal's structure and ground state.", "Without a U, r²SCAN can turn an insulating oxide or halide with moments into a metal.", "r²SCAN can give a metal moments that are too large, or that the real one lacks, and can choose the wrong order."], "caution": "The crystal's structure or ground state is in some doubt; see the notes after the results.", "structure": {"cell": {"a": 5.436, "b": 5.462, "c": 8.878, "alpha": 91.17, "beta": 106.09, "gamma": 119.75}, "sites": [["Ag", "2i", 0.0975, 0.8896, 0.6271], ["Ag", "2i", 0.2686, 0.7846, 0.3743], ["Ag", "2i", 0.3887, 0.6873, 0.0844], ["Ag", "2i", 0.4051, 0.5236, 0.6258], ["Cu", "1a", 0, 0, 0], ["F", "2i", 0.0205, 0.7364, 0.8657], ["F", "2i", 0.1537, 0.3063, 0.8378], ["F", "2i", 0.3963, 0.1271, 0.1402]], "relaxed_in": "r²SCAN", "starting_structure": "a calculated one from the Alexandria database"}, "values": {"mean_charges_e": {"Ag": 0.38, "Cu": 1.36, "F": -0.74}, "charges_of_unlike_sites_e": {"Ag1": 0.27, "Ag2": 0.27, "Ag3": 0.71, "Ag4": 0.29}, "mean_basin_volumes_Å3": {"Ag": 17.6, "Cu": 8.4, "F": 11.1}}, "ground_state": {"method": "r²SCAN", "program": "our DFT code", "energy_above_hull_meV_per_atom": 82, "magnetic_order": "ferromagnetic", "kind_of_order_is_decided_in_this_method": false}, "notes_on_the_results": {"notes": ["The remaining notes are on the crystal's structure and ground state.", "The crystal's relaxation began in space group R-3 with 15 atoms in the primitive cell, and didn't keep that symmetry.", "The magnetic order is undecided, since the lowest states are too close to rank with confidence."]}, "run_times": {"this_property": ["Our DFT code, r²SCAN single point with Bader charges (15 atoms, 450 k-points, spin-polarised): 2.5 min on 16 vCPUs (Intel Xeon)."]}}